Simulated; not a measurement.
{"formula": "CdCO3", "space_group": "R-3c", "property": "the cohesive energy, and the share of it that comes from correlation", "method": {"name": "AFQMC on cohesion, starting from the crystal as relaxed in r²SCAN", "program": "Our DFT code; VASP 6.6.1", "as_run": ["Our DFT code calculated the energy by auxiliary-field quantum Monte Carlo (AFQMC) for the structure that r²SCAN relaxed, in a supercell of 10 atoms at one k-point, with a basis made from PBEsol's orbitals. VASP carried it to the infinite crystal by the random-phase approximation (RPA) on Hartree–Fock orbitals."], "by_quantity": ["cohesive energy: AFQMC"], "in_general": "Auxiliary-field quantum Monte Carlo (AFQMC), without a constraint, in a supercell of up to 168 electrons, carried to the infinite crystal by Hartree–Fock and the random-phase approximation (RPA). It leaves out vibrations and spin–orbit coupling. Our DFT code does the random walk, with harder atomic datasets than a ground state's, at their own cutoff. VASP gives Hartree–Fock and the RPA. Our own scripts choose the supercells, extrapolate in the basis and the k-mesh, and add the parts.", "caveats": ["The error is judged from tests against measurements, the walk's noise and the supercell's shape."]}, "notes": ["Our DFT code calculated the energy by auxiliary-field quantum Monte Carlo (AFQMC) for the structure that r²SCAN relaxed, in a supercell of 10 atoms at one k-point, with a basis made from PBEsol's orbitals. VASP carried it to the infinite crystal by the random-phase approximation (RPA) on Hartree–Fock orbitals.", "The error is judged from tests against measurements, the walk's noise and the supercell's shape. Much of it cancels between two forms of one formula, whose corrections have differed by about 0.02 eV per atom in our runs. The walk had 221 orbitals, and was carried to a complete basis by walking with more for each electron in the same cell. The last part of that way is by a rule that we fitted on smaller crystals and free atoms. It adds 0.43 eV per atom to the crystal's energy, which the free atoms' calculated part largely cancels."], "caution": "Some of these results are doubtful; see the notes after them.", "values": {"cohesive_energy_by_AFQMC_in_eV_per_atom": 4.89, "correction_by_AFQMC_to_the_cohesive_energy_in_eV_per_atom": -0.06, "share_of_the_cohesive_energy_that_comes_from_correlation_in_%": 38}, "structure": {"cell": {"a": 4.944, "c": 16.293}, "sites": [["Cd", "6b", 0, 0, 0], ["C", "6a", 0, 0, 0.25], ["O", "18e", 0.2601, 0, 0.25]], "relaxed_in": "r²SCAN", "starting_structure": "a measured one from the Crystallography Open Database"}, "notes_on_the_results": {"notes": ["Cohesive energy by AFQMC: 4.89 ± 0.09 eV per atom, from free atoms that are calculated in the same way, without zero-point motion.", "r²SCAN itself gives 4.95 eV per atom, so the correction by AFQMC is −0.06 ± 0.09.", "That correction is no more than its error, so it doesn't settle whether the two methods disagree.", "On the same structure, Hartree–Fock gives 3.04 eV per atom, and with the RPA's correlation on its orbitals it gives 4.46. The walk adds 0.43 to that, since the RPA overstates the free atoms' correlation more than the crystal's. So correlation gives 38 ± 1% of the cohesive energy."], "on_the_method": {"uncertainty_of_the_calculation": {"cohesive energy": "0.09 eV per atom"}}}, "run_times": {"this_calculation": ["Our DFT code, PBEsol ground state (10 atoms, 3×3×3 k-mesh): 2 s on 4 vCPUs (AMD EPYC).", "Our DFT code, free-projection AFQMC energy with its PBEsol orbitals, 2 runs (10 atoms, 1 k-point, 68 correlated electrons): 6.5 min (221 orbitals, statistical error of 0.8 meV per atom) and 46 min (408 orbitals, statistical error of 0.7 meV per atom) on 32 vCPUs."]}}